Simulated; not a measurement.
{"series": "The structure and bands of amorphous oxides with In:M:Zn = 1:1:1", "what_changes": "the cation M, with the O that keeps every cation fully oxidised, and the cells' size and rate of cooling where the members' names differ in them. Size alone can do as much as a cation, since In-rich cells of 60 metal atoms quenched 2 to 3% denser than those of 72. Films of In, Ga and Zn alone, but for In₂O₃ in its smaller cells, were quenched by another version of the learned potential", "about": "These values are gathered from the members' own records, and the series may have further members that aren't given here. A pair of members is compared in the methods that have both. The methods disagree on it if two put it in opposite orders, each by more than any stated margin, and it's otherwise too close to tell if one is within that margin. Signs are counted likewise. A percentage is null where the mean size is within the margin. Agreement between methods doesn't show that they're right.", "quantities": [{"quantity": "gap, in eV", "methods_and_checks": [{"for": ["In:Al:Zn = 1:1:1, in cells of 154 atoms, cooled at 30 K/ps", "In:Sn:Zn = 1:1:1, in cells of 150 atoms, cooled at 30 K/ps"], "about": "Plane-wave PAW calculations in the DFT code, on periodic amorphous cells of 52 to 72 metal atoms, which a learned potential quenched and r²SCAN relaxed. The other methods are single points there, and the nuclei are at rest. DD-PBE0 has 1/ε∞ of exact exchange, and HISS is a double range-separated hybrid. DD-RSH-CAM has Thomas and Fermi's range here, counting any filled outer d shells, which isn't fitted to ε(q) as the published method's is. Each value is from six cells, which the methods share, so they can agree on a difference that is only the cells' scatter. Cells that began to crystallise, or that formed an O–O or metal–metal bond, were dropped, and r²SCAN aged the rest by keeping the lower forms that passing defects set off. Real films are sputtered or grown, and not quenched. The gap is from the highest filled level to the lowest empty one. The former is a localised tail state, so it isn't a Tauc gap. Before any ageing, eight cells of InGaZnO₄ that were three times as large had mean gaps at Γ 11 ± 4% narrower in r²SCAN and 7 ± 2% in HSE06 than eight of 168 atoms (with standard errors). So the gap isn't converged in size, probably since a larger cell holds a deeper tail state. Measured amorphous oxides with Sn, Si or Mg were compared with the nearest of our films, or with a mean of two. Films with W, Al, Hf or any other added cation weren't checked, nor were any masses, edges or permittivities. Four densities, of In–Si and In–Sn oxides, were 7.2% off in r²SCAN (root mean square), and their changes by 60% of the measured ones, which misses our bars of 5 and 50%. In–Si's three were 5 to 9% too high and In–Sn's 4% too low, but they were measured in different ways. With no bar set, ours were 16 and 21% denser than an ALD Sn–Zn oxide and SnO₂ from solution. The peaks of nine In–O, Sn–O and Zn–O bond lengths were 0.8% off (root mean square), within our bar of 2%. Against six measured gaps of oxides with Sn or Mg, HSE06's were 17 to 45% too narrow (31% on average), which misses our bar of 15%, r²SCAN's 63% and TASK's 36%, while DD-RSH-CAM's were on average 18% too wide. HISS's and DD-PBE0's were 12 and 15% off, either way (root mean squares). No method gave the changes from film to film better than guessing none, though the papers' ways of reading a gap differ by about as much as their films do. A measured gap is an extrapolated onset, which leaves out the tail states that set these."}, {"for": ["In:Ga:Zn = 1:1:1, in cells of 168 atoms, cooled at 10 K/ps"], "about": "Plane-wave PAW calculations in the DFT code, on periodic amorphous cells of about 72 metal atoms, which a learned potential quenched and r²SCAN relaxed. The other methods are single points there, and the nuclei are at rest. DD-PBE0 has 1/ε∞ of exact exchange, and HISS is a double range-separated hybrid. DD-RSH-CAM has Thomas and Fermi's range here, counting the d shells, which isn't fitted to ε(q) as the published method's is. Each value is from six to eight cells, which the methods share, so they can agree on a difference that is only the cells' scatter. Cells that began to crystallise were dropped, and r²SCAN aged the rest by keeping the lower forms that passing defects set off. Real films are sputtered or grown, and not quenched. The gap is from the highest filled level to the lowest empty one. The former is a localised tail state, so it isn't a Tauc gap. Before any ageing, eight cells of InGaZnO₄ that were three times as large had mean gaps at Γ 11 ± 4% narrower in r²SCAN and 7 ± 2% in HSE06 than eight of this size (with standard errors). So the gap isn't converged in size, probably since a larger cell holds a deeper tail state. Against measured films, r²SCAN's densities of InGaZnO₄, In₂O₃ and Ga₂O₃ were 2.3% off and the peaks of six bond lengths 0.9% (root mean squares), within our bars of 5 and 2%. Ten measured gaps, of eight compositions from In:Ga:Zn 1:0:1 to Ga₂O₃, were compared with the nearest of ours. On average HSE06's were 21% too narrow, which misses our bar of 15%, r²SCAN's 56%, TASK's 25% and those of G₀W₀ on r²SCAN 6%, while HISS's were 8% too wide, DD-PBE0's 9% and DD-RSH-CAM's 34%. A measured gap is an extrapolated onset, which leaves out the tail states that set these. HSE06's changes with composition were off by 18% of the measured changes (0.14 eV), within our bar of 50%. With no bar set, for InGaZnO₄ and Ga₂O₃ the root of DD-PBE0's ε∞ was 3 to 5% under the refractive index at 620 to 980 nm, and that ε∞ with the ions' part was 1 and 10% over the static permittivity. The masses and edges weren't checked."}], "members": [{"member": "In:Al:Zn = 1:1:1, in cells of 154 atoms, cooled at 30 K/ps", "note": "r²SCAN's standard error over 6 cells is 0.03. The two DD hybrids take 1/ε∞ = 0.304. Its cells' Bragg strength, a measure of order that is about 1 in a crystal, and lower in a glass's larger cells, is 0.15.", "r²SCAN": 1.72, "TASK": 2.71, "HSE06": 2.82, "HISS": 3.72, "DD-PBE0": 4.04, "DD-RSH-CAM": 4.79}, {"member": "In:Ga:Zn = 1:1:1, in cells of 168 atoms, cooled at 10 K/ps", "note": "r²SCAN's standard error over 8 cells is 0.04. The two DD hybrids take 1/ε∞ = 0.276. Its cells' Bragg strength, a measure of order that is about 1 in a crystal, and lower in a glass's larger cells, is 0.16.", "r²SCAN": 1.37, "TASK": 2.33, "HSE06": 2.49, "HISS": 3.39, "DD-PBE0": 3.43, "DD-RSH-CAM": 4.22, "G₀W₀ on r²SCAN": 2.95}, {"member": "In:Sn:Zn = 1:1:1, in cells of 150 atoms, cooled at 30 K/ps", "note": "r²SCAN's standard error over 6 cells is 0.05. The two DD hybrids take 1/ε∞ = 0.256. Its cells' Bragg strength, a measure of order that is about 1 in a crystal, and lower in a glass's larger cells, is 0.19.", "r²SCAN": 1.02, "TASK": 1.87, "HSE06": 2.08, "HISS": 3.01, "DD-PBE0": 2.83, "DD-RSH-CAM": 3.64}], "agreement": {"margin": 0.1, "all methods": {"on_each_member's_sign": {"agree": 3, "disagree": 0}, "on_each_pair's_order": {"agree": 3, "disagree": 0}}, "TASK against r²SCAN": {"on_each_member's_sign": {"agree": 3, "disagree": 0}, "on_each_pair's_order": {"agree": 3, "disagree": 0}, "mean_difference": 0.933, "mean_absolute_difference_as_percent_of_the_mean_size": 68.1, "mean_absolute_difference_in_changes_between_members_as_percent_of_their_mean_size": 20.0}, "HSE06 against r²SCAN": {"on_each_member's_sign": {"agree": 3, "disagree": 0}, "on_each_pair's_order": {"agree": 3, "disagree": 0}, "mean_difference": 1.09, "mean_absolute_difference_as_percent_of_the_mean_size": 79.8, "mean_absolute_difference_in_changes_between_members_as_percent_of_their_mean_size": 8.6}, "HISS against r²SCAN": {"on_each_member's_sign": {"agree": 3, "disagree": 0}, "on_each_pair's_order": {"agree": 3, "disagree": 0}, "mean_difference": 2.0, "mean_absolute_difference_as_percent_of_the_mean_size": 146.2, "mean_absolute_difference_in_changes_between_members_as_percent_of_their_mean_size": 4.3}, "DD-PBE0 against r²SCAN": {"on_each_member's_sign": {"agree": 3, "disagree": 0}, "on_each_pair's_order": {"agree": 3, "disagree": 0}, "mean_difference": 2.06, "mean_absolute_difference_as_percent_of_the_mean_size": 150.6, "mean_absolute_difference_in_changes_between_members_as_percent_of_their_mean_size": 72.9}, "DD-RSH-CAM against r²SCAN": {"on_each_member's_sign": {"agree": 3, "disagree": 0}, "on_each_pair's_order": {"agree": 3, "disagree": 0}, "mean_difference": 2.85, "mean_absolute_difference_as_percent_of_the_mean_size": 207.8, "mean_absolute_difference_in_changes_between_members_as_percent_of_their_mean_size": 64.3}}}, {"quantity": "valence edge against a reference at the O atoms, in eV", "methods_and_checks": [{"for": ["In:Al:Zn = 1:1:1, in cells of 154 atoms, cooled at 30 K/ps", "In:Sn:Zn = 1:1:1, in cells of 150 atoms, cooled at 30 K/ps"], "about": "Plane-wave PAW calculations in the DFT code, on periodic amorphous cells of 52 to 72 metal atoms, which a learned potential quenched and r²SCAN relaxed. The other methods are single points there, and the nuclei are at rest. DD-PBE0 has 1/ε∞ of exact exchange, and HISS is a double range-separated hybrid. DD-RSH-CAM has Thomas and Fermi's range here, counting any filled outer d shells, which isn't fitted to ε(q) as the published method's is. Each value is from six cells, which the methods share, so they can agree on a difference that is only the cells' scatter. Cells that began to crystallise, or that formed an O–O or metal–metal bond, were dropped, and r²SCAN aged the rest by keeping the lower forms that passing defects set off. Real films are sputtered or grown, and not quenched. An edge's zero is the electrostatic potential within 0.5 Å of the O nuclei, less the free atom's, as a mean. It depends on the PAW datasets, so only changes between films in one method mean anything. Those aren't band offsets, since the zero moves with O's neighbours, as a core level does. Before any ageing, eight cells of InGaZnO₄ that were three times as large had mean gaps at Γ 11 ± 4% narrower in r²SCAN and 7 ± 2% in HSE06 than eight of 168 atoms (with standard errors). So the gap isn't converged in size, probably since a larger cell holds a deeper tail state."}, {"for": ["In:Ga:Zn = 1:1:1, in cells of 168 atoms, cooled at 10 K/ps"], "about": "Plane-wave PAW calculations in the DFT code, on periodic amorphous cells of about 72 metal atoms, which a learned potential quenched and r²SCAN relaxed. The other methods are single points there, and the nuclei are at rest. DD-PBE0 has 1/ε∞ of exact exchange, and HISS is a double range-separated hybrid. DD-RSH-CAM has Thomas and Fermi's range here, counting the d shells, which isn't fitted to ε(q) as the published method's is. Each value is from six to eight cells, which the methods share, so they can agree on a difference that is only the cells' scatter. Cells that began to crystallise were dropped, and r²SCAN aged the rest by keeping the lower forms that passing defects set off. Real films are sputtered or grown, and not quenched. An edge's zero is the electrostatic potential within 0.5 Å of the O nuclei, less the free atom's, as a mean. It depends on the PAW datasets, so only changes between films in one method mean anything. Those aren't band offsets, since the zero moves with O's neighbours, as a core level does. Before any ageing, eight cells of InGaZnO₄ that were three times as large had mean gaps at Γ 11 ± 4% narrower in r²SCAN and 7 ± 2% in HSE06 than eight of this size (with standard errors). So the gap isn't converged in size, probably since a larger cell holds a deeper tail state."}], "members": [{"member": "In:Al:Zn = 1:1:1, in cells of 154 atoms, cooled at 30 K/ps", "note": "r²SCAN's standard error over 6 cells is 0.04. The two DD hybrids take 1/ε∞ = 0.304.", "r²SCAN": -10.34, "TASK": -10.87, "HSE06": -11.16, "HISS": -12.19, "DD-PBE0": -11.96, "DD-RSH-CAM": -12.76}, {"member": "In:Ga:Zn = 1:1:1, in cells of 168 atoms, cooled at 10 K/ps", "note": "r²SCAN's standard error over 8 cells is 0.03. The two DD hybrids take 1/ε∞ = 0.276.", "r²SCAN": -10.15, "TASK": -10.63, "HSE06": -10.97, "HISS": -11.97, "DD-PBE0": -11.57, "DD-RSH-CAM": -12.38}, {"member": "In:Sn:Zn = 1:1:1, in cells of 150 atoms, cooled at 30 K/ps", "note": "r²SCAN's standard error over 6 cells is 0.06. The two DD hybrids take 1/ε∞ = 0.256.", "r²SCAN": -10.07, "TASK": -10.55, "HSE06": -10.87, "HISS": -11.89, "DD-PBE0": -11.33, "DD-RSH-CAM": -12.14}], "agreement": {"margin": 0.09, "all methods": {"on_each_member's_sign": {"agree": 3, "disagree": 0}, "on_each_pair's_order": {"agree": 2, "disagree": 0, "too_close_to_tell": 1}}, "TASK against r²SCAN": {"on_each_member's_sign": {"agree": 3, "disagree": 0}, "on_each_pair's_order": {"agree": 2, "disagree": 0, "too_close_to_tell": 1}, "mean_difference": -0.497, "mean_absolute_difference_as_percent_of_the_mean_size": 4.9, "mean_absolute_difference_in_changes_between_members_as_percent_of_their_mean_size": 18.5}, "HSE06 against r²SCAN": {"on_each_member's_sign": {"agree": 3, "disagree": 0}, "on_each_pair's_order": {"agree": 2, "disagree": 0, "too_close_to_tell": 1}, "mean_difference": -0.813, "mean_absolute_difference_as_percent_of_the_mean_size": 8.0, "mean_absolute_difference_in_changes_between_members_as_percent_of_their_mean_size": 7.4}, "HISS against r²SCAN": {"on_each_member's_sign": {"agree": 3, "disagree": 0}, "on_each_pair's_order": {"agree": 2, "disagree": 0, "too_close_to_tell": 1}, "mean_difference": -1.83, "mean_absolute_difference_as_percent_of_the_mean_size": 18.0, "mean_absolute_difference_in_changes_between_members_as_percent_of_their_mean_size": 11.1}, "DD-PBE0 against r²SCAN": {"on_each_member's_sign": {"agree": 3, "disagree": 0}, "on_each_pair's_order": {"agree": 2, "disagree": 0, "too_close_to_tell": 1}, "mean_difference": -1.43, "mean_absolute_difference_as_percent_of_the_mean_size": 14.1, "mean_absolute_difference_in_changes_between_members_as_percent_of_their_mean_size": 133.3}, "DD-RSH-CAM against r²SCAN": {"on_each_member's_sign": {"agree": 3, "disagree": 0}, "on_each_pair's_order": {"agree": 2, "disagree": 0, "too_close_to_tell": 1}, "mean_difference": -2.24, "mean_absolute_difference_as_percent_of_the_mean_size": 22.0, "mean_absolute_difference_in_changes_between_members_as_percent_of_their_mean_size": 129.6}}}, {"quantity": "conduction edge against a reference at the O atoms, in eV", "methods_and_checks": [{"for": ["In:Al:Zn = 1:1:1, in cells of 154 atoms, cooled at 30 K/ps", "In:Sn:Zn = 1:1:1, in cells of 150 atoms, cooled at 30 K/ps"], "about": "Plane-wave PAW calculations in the DFT code, on periodic amorphous cells of 52 to 72 metal atoms, which a learned potential quenched and r²SCAN relaxed. The other methods are single points there, and the nuclei are at rest. DD-PBE0 has 1/ε∞ of exact exchange, and HISS is a double range-separated hybrid. DD-RSH-CAM has Thomas and Fermi's range here, counting any filled outer d shells, which isn't fitted to ε(q) as the published method's is. Each value is from six cells, which the methods share, so they can agree on a difference that is only the cells' scatter. Cells that began to crystallise, or that formed an O–O or metal–metal bond, were dropped, and r²SCAN aged the rest by keeping the lower forms that passing defects set off. Real films are sputtered or grown, and not quenched. An edge's zero is the electrostatic potential within 0.5 Å of the O nuclei, less the free atom's, as a mean. It depends on the PAW datasets, so only changes between films in one method mean anything. Those aren't band offsets, since the zero moves with O's neighbours, as a core level does."}, {"for": ["In:Ga:Zn = 1:1:1, in cells of 168 atoms, cooled at 10 K/ps"], "about": "Plane-wave PAW calculations in the DFT code, on periodic amorphous cells of about 72 metal atoms, which a learned potential quenched and r²SCAN relaxed. The other methods are single points there, and the nuclei are at rest. DD-PBE0 has 1/ε∞ of exact exchange, and HISS is a double range-separated hybrid. DD-RSH-CAM has Thomas and Fermi's range here, counting the d shells, which isn't fitted to ε(q) as the published method's is. Each value is from six to eight cells, which the methods share, so they can agree on a difference that is only the cells' scatter. Cells that began to crystallise were dropped, and r²SCAN aged the rest by keeping the lower forms that passing defects set off. Real films are sputtered or grown, and not quenched. An edge's zero is the electrostatic potential within 0.5 Å of the O nuclei, less the free atom's, as a mean. It depends on the PAW datasets, so only changes between films in one method mean anything. Those aren't band offsets, since the zero moves with O's neighbours, as a core level does."}], "members": [{"member": "In:Al:Zn = 1:1:1, in cells of 154 atoms, cooled at 30 K/ps", "note": "r²SCAN's standard error over 6 cells is 0.02. The two DD hybrids take 1/ε∞ = 0.304.", "r²SCAN": -8.62, "TASK": -8.17, "HSE06": -8.34, "HISS": -8.47, "DD-PBE0": -7.92, "DD-RSH-CAM": -7.96}, {"member": "In:Ga:Zn = 1:1:1, in cells of 168 atoms, cooled at 10 K/ps", "note": "r²SCAN's standard error over 8 cells is 0.01. The two DD hybrids take 1/ε∞ = 0.276.", "r²SCAN": -8.77, "TASK": -8.3, "HSE06": -8.48, "HISS": -8.58, "DD-PBE0": -8.13, "DD-RSH-CAM": -8.16}, {"member": "In:Sn:Zn = 1:1:1, in cells of 150 atoms, cooled at 30 K/ps", "note": "r²SCAN's standard error over 6 cells is 0.01. The two DD hybrids take 1/ε∞ = 0.256.", "r²SCAN": -9.05, "TASK": -8.68, "HSE06": -8.79, "HISS": -8.87, "DD-PBE0": -8.49, "DD-RSH-CAM": -8.5}], "agreement": {"margin": 0.03, "all methods": {"on_each_member's_sign": {"agree": 3, "disagree": 0}, "on_each_pair's_order": {"agree": 3, "disagree": 0}}, "TASK against r²SCAN": {"on_each_member's_sign": {"agree": 3, "disagree": 0}, "on_each_pair's_order": {"agree": 3, "disagree": 0}, "mean_difference": 0.43, "mean_absolute_difference_as_percent_of_the_mean_size": 4.9, "mean_absolute_difference_in_changes_between_members_as_percent_of_their_mean_size": 23.3}, "HSE06 against r²SCAN": {"on_each_member's_sign": {"agree": 3, "disagree": 0}, "on_each_pair's_order": {"agree": 3, "disagree": 0}, "mean_difference": 0.277, "mean_absolute_difference_as_percent_of_the_mean_size": 3.1, "mean_absolute_difference_in_changes_between_members_as_percent_of_their_mean_size": 7.0}, "HISS against r²SCAN": {"on_each_member's_sign": {"agree": 3, "disagree": 0}, "on_each_pair's_order": {"agree": 3, "disagree": 0}, "mean_difference": 0.173, "mean_absolute_difference_as_percent_of_the_mean_size": 2.0, "mean_absolute_difference_in_changes_between_members_as_percent_of_their_mean_size": 9.3}, "DD-PBE0 against r²SCAN": {"on_each_member's_sign": {"agree": 3, "disagree": 0}, "on_each_pair's_order": {"agree": 3, "disagree": 0}, "mean_difference": 0.633, "mean_absolute_difference_as_percent_of_the_mean_size": 7.2, "mean_absolute_difference_in_changes_between_members_as_percent_of_their_mean_size": 32.6}, "DD-RSH-CAM against r²SCAN": {"on_each_member's_sign": {"agree": 3, "disagree": 0}, "on_each_pair's_order": {"agree": 3, "disagree": 0}, "mean_difference": 0.607, "mean_absolute_difference_as_percent_of_the_mean_size": 6.9, "mean_absolute_difference_in_changes_between_members_as_percent_of_their_mean_size": 25.6}}}, {"quantity": "electron's effective mass, in m₀", "methods_and_checks": [{"for": ["In:Al:Zn = 1:1:1, in cells of 154 atoms, cooled at 30 K/ps", "In:Sn:Zn = 1:1:1, in cells of 150 atoms, cooled at 30 K/ps"], "about": "Plane-wave PAW calculations in the DFT code, on periodic amorphous cells of 52 to 72 metal atoms, which a learned potential quenched and r²SCAN relaxed. The other methods are single points there, and the nuclei are at rest. Each value is from six cells, which the methods share, so they can agree on a difference that is only the cells' scatter. Cells that began to crystallise, or that formed an O–O or metal–metal bond, were dropped, and r²SCAN aged the rest by keeping the lower forms that passing defects set off. Real films are sputtered or grown, and not quenched. The mass is the mean of three at the conduction band's minimum, with no carriers."}, {"for": ["In:Ga:Zn = 1:1:1, in cells of 168 atoms, cooled at 10 K/ps"], "about": "Plane-wave PAW calculations in the DFT code, on periodic amorphous cells of about 72 metal atoms, which a learned potential quenched and r²SCAN relaxed. The other methods are single points there, and the nuclei are at rest. Each value is from six to eight cells, which the methods share, so they can agree on a difference that is only the cells' scatter. Cells that began to crystallise were dropped, and r²SCAN aged the rest by keeping the lower forms that passing defects set off. Real films are sputtered or grown, and not quenched. The mass is the mean of three at the conduction band's minimum, with no carriers."}], "members": [{"member": "In:Al:Zn = 1:1:1, in cells of 154 atoms, cooled at 30 K/ps", "note": "r²SCAN's standard error over 6 cells is 0.003.", "r²SCAN": 0.311, "TASK": 0.383, "HSE06": 0.328}, {"member": "In:Ga:Zn = 1:1:1, in cells of 168 atoms, cooled at 10 K/ps", "note": "r²SCAN's standard error over 8 cells is 0.001.", "r²SCAN": 0.235, "TASK": 0.292, "HSE06": 0.261}, {"member": "In:Sn:Zn = 1:1:1, in cells of 150 atoms, cooled at 30 K/ps", "note": "r²SCAN's standard error over 6 cells is 0.002.", "r²SCAN": 0.209, "TASK": 0.259, "HSE06": 0.232}], "agreement": {"margin": 0.004, "all methods": {"on_each_member's_sign": {"agree": 3, "disagree": 0}, "on_each_pair's_order": {"agree": 3, "disagree": 0}}, "TASK against r²SCAN": {"on_each_member's_sign": {"agree": 3, "disagree": 0}, "on_each_pair's_order": {"agree": 3, "disagree": 0}, "mean_difference": 0.0597, "mean_absolute_difference_as_percent_of_the_mean_size": 23.7, "mean_absolute_difference_in_changes_between_members_as_percent_of_their_mean_size": 21.6}, "HSE06 against r²SCAN": {"on_each_member's_sign": {"agree": 3, "disagree": 0}, "on_each_pair's_order": {"agree": 3, "disagree": 0}, "mean_difference": 0.022, "mean_absolute_difference_as_percent_of_the_mean_size": 8.7, "mean_absolute_difference_in_changes_between_members_as_percent_of_their_mean_size": 8.8}}}, {"quantity": "optical permittivity ε∞", "methods_and_checks": [{"for": ["In:Al:Zn = 1:1:1, in cells of 154 atoms, cooled at 30 K/ps", "In:Sn:Zn = 1:1:1, in cells of 150 atoms, cooled at 30 K/ps"], "about": "Plane-wave PAW calculations in the DFT code, on periodic amorphous cells of 52 to 72 metal atoms, which a learned potential quenched and r²SCAN relaxed. The other methods are single points there, and the nuclei are at rest. Each value is from six cells, which the methods share, so they can agree on a difference that is only the cells' scatter. Cells that began to crystallise, or that formed an O–O or metal–metal bond, were dropped, and r²SCAN aged the rest by keeping the lower forms that passing defects set off. Real films are sputtered or grown, and not quenched. DD-PBE0's share of exact exchange is here 1.11 over r²SCAN's ε∞ of the cell. Its field is here at one k-point, in place of a 2×2×2 mesh, which lowered its ε∞ by 1% in a cell of InGaZnO₄."}, {"for": ["In:Ga:Zn = 1:1:1, in cells of 168 atoms, cooled at 10 K/ps"], "about": "Plane-wave PAW calculations in the DFT code, on periodic amorphous cells of about 72 metal atoms, which a learned potential quenched and r²SCAN relaxed. The other methods are single points there, and the nuclei are at rest. Each value is from six to eight cells, which the methods share, so they can agree on a difference that is only the cells' scatter. Cells that began to crystallise were dropped, and r²SCAN aged the rest by keeping the lower forms that passing defects set off. Real films are sputtered or grown, and not quenched. DD-PBE0's share of exact exchange is here 1.11 over r²SCAN's ε∞ of the cell."}], "members": [{"member": "In:Al:Zn = 1:1:1, in cells of 154 atoms, cooled at 30 K/ps", "note": "r²SCAN's standard error over 6 cells is 0.02.", "r²SCAN": 3.66, "DD-PBE0": 3.29}, {"member": "In:Ga:Zn = 1:1:1, in cells of 168 atoms, cooled at 10 K/ps", "note": "r²SCAN's standard error over 8 cells is 0.02.", "r²SCAN": 4.03, "DD-PBE0": 3.62}, {"member": "In:Sn:Zn = 1:1:1, in cells of 150 atoms, cooled at 30 K/ps", "note": "r²SCAN's standard error over 6 cells is 0.02.", "r²SCAN": 4.37, "DD-PBE0": 3.91}], "agreement": {"margin": 0.05, "DD-PBE0 against r²SCAN": {"on_each_member's_sign": {"agree": 3, "disagree": 0}, "on_each_pair's_order": {"agree": 3, "disagree": 0}, "mean_difference": -0.413, "mean_absolute_difference_as_percent_of_the_mean_size": 10.3, "mean_absolute_difference_in_changes_between_members_as_percent_of_their_mean_size": 12.7}}}, {"quantity": "ions' part of the static permittivity", "methods_and_checks": [{"for": ["In:Al:Zn = 1:1:1, in cells of 154 atoms, cooled at 30 K/ps", "In:Sn:Zn = 1:1:1, in cells of 150 atoms, cooled at 30 K/ps"], "about": "Plane-wave PAW calculations in the DFT code, on periodic amorphous cells of 52 to 72 metal atoms, which a learned potential quenched and r²SCAN relaxed. The other methods are single points there, and the nuclei are at rest. Each value is from six cells, which the methods share, so they can agree on a difference that is only the cells' scatter. Cells that began to crystallise, or that formed an O–O or metal–metal bond, were dropped, and r²SCAN aged the rest by keeping the lower forms that passing defects set off. Real films are sputtered or grown, and not quenched. The ions' part is harmonic and at fixed strain, and one soft mode can raise it greatly, so a film's is its cells' median."}, {"for": ["In:Ga:Zn = 1:1:1, in cells of 168 atoms, cooled at 10 K/ps"], "about": "Plane-wave PAW calculations in the DFT code, on periodic amorphous cells of about 72 metal atoms, which a learned potential quenched and r²SCAN relaxed. The other methods are single points there, and the nuclei are at rest. Each value is from six to eight cells, which the methods share, so they can agree on a difference that is only the cells' scatter. Cells that began to crystallise were dropped, and r²SCAN aged the rest by keeping the lower forms that passing defects set off. Real films are sputtered or grown, and not quenched. The ions' part is harmonic and at fixed strain, and one soft mode can raise it greatly, so a film's is its cells' median."}], "members": [{"member": "In:Al:Zn = 1:1:1, in cells of 154 atoms, cooled at 30 K/ps", "note": "r²SCAN's standard error over 6 cells is 0.3.", "r²SCAN": 7.9}, {"member": "In:Ga:Zn = 1:1:1, in cells of 168 atoms, cooled at 10 K/ps", "note": "r²SCAN's standard error over 8 cells is 0.3.", "r²SCAN": 9.5}, {"member": "In:Sn:Zn = 1:1:1, in cells of 150 atoms, cooled at 30 K/ps", "note": "r²SCAN's standard error over 6 cells is 0.7.", "r²SCAN": 11.1}]}, {"quantity": "density, in g/cm³", "methods_and_checks": [{"for": ["In:Al:Zn = 1:1:1, in cells of 154 atoms, cooled at 30 K/ps", "In:Sn:Zn = 1:1:1, in cells of 150 atoms, cooled at 30 K/ps"], "about": "Plane-wave PAW calculations in the DFT code, on periodic amorphous cells of 52 to 72 metal atoms, which a learned potential quenched and r²SCAN relaxed. The other methods are single points there, and the nuclei are at rest. Each value is from six cells, which the methods share, so they can agree on a difference that is only the cells' scatter. Cells that began to crystallise, or that formed an O–O or metal–metal bond, were dropped, and r²SCAN aged the rest by keeping the lower forms that passing defects set off. Real films are sputtered or grown, and not quenched. Measured amorphous oxides with Sn, Si or Mg were compared with the nearest of our films, or with a mean of two. Films with W, Al, Hf or any other added cation weren't checked, nor were any masses, edges or permittivities. Four densities, of In–Si and In–Sn oxides, were 7.2% off in r²SCAN (root mean square), and their changes by 60% of the measured ones, which misses our bars of 5 and 50%. In–Si's three were 5 to 9% too high and In–Sn's 4% too low, but they were measured in different ways. With no bar set, ours were 16 and 21% denser than an ALD Sn–Zn oxide and SnO₂ from solution."}, {"for": ["In:Ga:Zn = 1:1:1, in cells of 168 atoms, cooled at 10 K/ps"], "about": "Plane-wave PAW calculations in the DFT code, on periodic amorphous cells of about 72 metal atoms, which a learned potential quenched and r²SCAN relaxed. The other methods are single points there, and the nuclei are at rest. Each value is from six to eight cells, which the methods share, so they can agree on a difference that is only the cells' scatter. Cells that began to crystallise were dropped, and r²SCAN aged the rest by keeping the lower forms that passing defects set off. Real films are sputtered or grown, and not quenched."}], "members": [{"member": "In:Al:Zn = 1:1:1, in cells of 154 atoms, cooled at 30 K/ps", "note": "r²SCAN's standard error over 6 cells is 0.04. Its cells' Bragg strength, a measure of order that is about 1 in a crystal, and lower in a glass's larger cells, is 0.15.", "r²SCAN": 5.12}, {"member": "In:Ga:Zn = 1:1:1, in cells of 168 atoms, cooled at 10 K/ps", "note": "r²SCAN's standard error over 8 cells is 0.03. Its cells' Bragg strength, a measure of order that is about 1 in a crystal, and lower in a glass's larger cells, is 0.16.", "r²SCAN": 5.84}, {"member": "In:Sn:Zn = 1:1:1, in cells of 150 atoms, cooled at 30 K/ps", "note": "r²SCAN's standard error over 6 cells is 0.03. Its cells' Bragg strength, a measure of order that is about 1 in a crystal, and lower in a glass's larger cells, is 0.19.", "r²SCAN": 6.49}]}, {"quantity": "mean In–O bond, in Å", "methods_and_checks": [{"for": ["In:Al:Zn = 1:1:1, in cells of 154 atoms, cooled at 30 K/ps", "In:Sn:Zn = 1:1:1, in cells of 150 atoms, cooled at 30 K/ps"], "about": "Plane-wave PAW calculations in the DFT code, on periodic amorphous cells of 52 to 72 metal atoms, which a learned potential quenched and r²SCAN relaxed. The other methods are single points there, and the nuclei are at rest. Each value is from six cells, which the methods share, so they can agree on a difference that is only the cells' scatter. Cells that began to crystallise, or that formed an O–O or metal–metal bond, were dropped, and r²SCAN aged the rest by keeping the lower forms that passing defects set off. Real films are sputtered or grown, and not quenched. A metal atom is bonded to each O within 2.65 Å for In, 2.4 Å for Ga, 2.35 Å for Al, 2.7 Å for Sc, 2.95 Å for Y, 3.2 Å for La, 2.15 Å for Si, 2.35 Å for Ge, 2.6 Å for Sn, 2.55 Å for Ti, 2.8 Å for Zr, 2.75 Å for Hf, 2.55 Å for Sb, 2.65 Å for Nb, 2.6 Å for Ta, 2.55 Å for W, 2.65 Å for Mg and 2.5 Å for Zn."}, {"for": ["In:Ga:Zn = 1:1:1, in cells of 168 atoms, cooled at 10 K/ps"], "about": "Plane-wave PAW calculations in the DFT code, on periodic amorphous cells of about 72 metal atoms, which a learned potential quenched and r²SCAN relaxed. The other methods are single points there, and the nuclei are at rest. Each value is from six to eight cells, which the methods share, so they can agree on a difference that is only the cells' scatter. Cells that began to crystallise were dropped, and r²SCAN aged the rest by keeping the lower forms that passing defects set off. Real films are sputtered or grown, and not quenched. A metal atom is bonded to each O within 2.65 Å for In, 2.4 for Ga and 2.5 for Zn."}], "members": [{"member": "In:Al:Zn = 1:1:1, in cells of 154 atoms, cooled at 30 K/ps", "note": "r²SCAN's standard error over 6 cells is 0.004.", "r²SCAN": 2.172}, {"member": "In:Ga:Zn = 1:1:1, in cells of 168 atoms, cooled at 10 K/ps", "note": "r²SCAN's standard error over 8 cells is 0.003.", "r²SCAN": 2.178}, {"member": "In:Sn:Zn = 1:1:1, in cells of 150 atoms, cooled at 30 K/ps", "note": "r²SCAN's standard error over 6 cells is 0.005.", "r²SCAN": 2.192}]}, {"quantity": "mean Zn–O bond, in Å", "methods_and_checks": [{"for": ["In:Al:Zn = 1:1:1, in cells of 154 atoms, cooled at 30 K/ps", "In:Sn:Zn = 1:1:1, in cells of 150 atoms, cooled at 30 K/ps"], "about": "Plane-wave PAW calculations in the DFT code, on periodic amorphous cells of 52 to 72 metal atoms, which a learned potential quenched and r²SCAN relaxed. The other methods are single points there, and the nuclei are at rest. Each value is from six cells, which the methods share, so they can agree on a difference that is only the cells' scatter. Cells that began to crystallise, or that formed an O–O or metal–metal bond, were dropped, and r²SCAN aged the rest by keeping the lower forms that passing defects set off. Real films are sputtered or grown, and not quenched. A metal atom is bonded to each O within 2.65 Å for In, 2.4 Å for Ga, 2.35 Å for Al, 2.7 Å for Sc, 2.95 Å for Y, 3.2 Å for La, 2.15 Å for Si, 2.35 Å for Ge, 2.6 Å for Sn, 2.55 Å for Ti, 2.8 Å for Zr, 2.75 Å for Hf, 2.55 Å for Sb, 2.65 Å for Nb, 2.6 Å for Ta, 2.55 Å for W, 2.65 Å for Mg and 2.5 Å for Zn."}, {"for": ["In:Ga:Zn = 1:1:1, in cells of 168 atoms, cooled at 10 K/ps"], "about": "Plane-wave PAW calculations in the DFT code, on periodic amorphous cells of about 72 metal atoms, which a learned potential quenched and r²SCAN relaxed. The other methods are single points there, and the nuclei are at rest. Each value is from six to eight cells, which the methods share, so they can agree on a difference that is only the cells' scatter. Cells that began to crystallise were dropped, and r²SCAN aged the rest by keeping the lower forms that passing defects set off. Real films are sputtered or grown, and not quenched. A metal atom is bonded to each O within 2.65 Å for In, 2.4 for Ga and 2.5 for Zn."}], "members": [{"member": "In:Al:Zn = 1:1:1, in cells of 154 atoms, cooled at 30 K/ps", "note": "r²SCAN's standard error over 6 cells is 0.006.", "r²SCAN": 2.008}, {"member": "In:Ga:Zn = 1:1:1, in cells of 168 atoms, cooled at 10 K/ps", "note": "r²SCAN's standard error over 8 cells is 0.006.", "r²SCAN": 2.019}, {"member": "In:Sn:Zn = 1:1:1, in cells of 150 atoms, cooled at 30 K/ps", "note": "r²SCAN's standard error over 6 cells is 0.003.", "r²SCAN": 2.036}]}, {"quantity": "mean number of bonds of In", "methods_and_checks": [{"for": ["In:Al:Zn = 1:1:1, in cells of 154 atoms, cooled at 30 K/ps", "In:Sn:Zn = 1:1:1, in cells of 150 atoms, cooled at 30 K/ps"], "about": "Plane-wave PAW calculations in the DFT code, on periodic amorphous cells of 52 to 72 metal atoms, which a learned potential quenched and r²SCAN relaxed. The other methods are single points there, and the nuclei are at rest. Each value is from six cells, which the methods share, so they can agree on a difference that is only the cells' scatter. Cells that began to crystallise, or that formed an O–O or metal–metal bond, were dropped, and r²SCAN aged the rest by keeping the lower forms that passing defects set off. Real films are sputtered or grown, and not quenched. A metal atom is bonded to each O within 2.65 Å for In, 2.4 Å for Ga, 2.35 Å for Al, 2.7 Å for Sc, 2.95 Å for Y, 3.2 Å for La, 2.15 Å for Si, 2.35 Å for Ge, 2.6 Å for Sn, 2.55 Å for Ti, 2.8 Å for Zr, 2.75 Å for Hf, 2.55 Å for Sb, 2.65 Å for Nb, 2.6 Å for Ta, 2.55 Å for W, 2.65 Å for Mg and 2.5 Å for Zn."}, {"for": ["In:Ga:Zn = 1:1:1, in cells of 168 atoms, cooled at 10 K/ps"], "about": "Plane-wave PAW calculations in the DFT code, on periodic amorphous cells of about 72 metal atoms, which a learned potential quenched and r²SCAN relaxed. The other methods are single points there, and the nuclei are at rest. Each value is from six to eight cells, which the methods share, so they can agree on a difference that is only the cells' scatter. Cells that began to crystallise were dropped, and r²SCAN aged the rest by keeping the lower forms that passing defects set off. Real films are sputtered or grown, and not quenched. A metal atom is bonded to each O within 2.65 Å for In, 2.4 for Ga and 2.5 for Zn."}], "members": [{"member": "In:Al:Zn = 1:1:1, in cells of 154 atoms, cooled at 30 K/ps", "note": "r²SCAN's standard error over 6 cells is 0.06.", "r²SCAN": 5.31}, {"member": "In:Ga:Zn = 1:1:1, in cells of 168 atoms, cooled at 10 K/ps", "note": "r²SCAN's standard error over 8 cells is 0.04.", "r²SCAN": 5.47}, {"member": "In:Sn:Zn = 1:1:1, in cells of 150 atoms, cooled at 30 K/ps", "note": "r²SCAN's standard error over 6 cells is 0.06.", "r²SCAN": 5.6}]}, {"quantity": "mean number of bonds of Zn", "methods_and_checks": [{"for": ["In:Al:Zn = 1:1:1, in cells of 154 atoms, cooled at 30 K/ps", "In:Sn:Zn = 1:1:1, in cells of 150 atoms, cooled at 30 K/ps"], "about": "Plane-wave PAW calculations in the DFT code, on periodic amorphous cells of 52 to 72 metal atoms, which a learned potential quenched and r²SCAN relaxed. The other methods are single points there, and the nuclei are at rest. Each value is from six cells, which the methods share, so they can agree on a difference that is only the cells' scatter. Cells that began to crystallise, or that formed an O–O or metal–metal bond, were dropped, and r²SCAN aged the rest by keeping the lower forms that passing defects set off. Real films are sputtered or grown, and not quenched. A metal atom is bonded to each O within 2.65 Å for In, 2.4 Å for Ga, 2.35 Å for Al, 2.7 Å for Sc, 2.95 Å for Y, 3.2 Å for La, 2.15 Å for Si, 2.35 Å for Ge, 2.6 Å for Sn, 2.55 Å for Ti, 2.8 Å for Zr, 2.75 Å for Hf, 2.55 Å for Sb, 2.65 Å for Nb, 2.6 Å for Ta, 2.55 Å for W, 2.65 Å for Mg and 2.5 Å for Zn."}, {"for": ["In:Ga:Zn = 1:1:1, in cells of 168 atoms, cooled at 10 K/ps"], "about": "Plane-wave PAW calculations in the DFT code, on periodic amorphous cells of about 72 metal atoms, which a learned potential quenched and r²SCAN relaxed. The other methods are single points there, and the nuclei are at rest. Each value is from six to eight cells, which the methods share, so they can agree on a difference that is only the cells' scatter. Cells that began to crystallise were dropped, and r²SCAN aged the rest by keeping the lower forms that passing defects set off. Real films are sputtered or grown, and not quenched. A metal atom is bonded to each O within 2.65 Å for In, 2.4 for Ga and 2.5 for Zn."}], "members": [{"member": "In:Al:Zn = 1:1:1, in cells of 154 atoms, cooled at 30 K/ps", "note": "r²SCAN's standard error over 6 cells is 0.04.", "r²SCAN": 4.14}, {"member": "In:Ga:Zn = 1:1:1, in cells of 168 atoms, cooled at 10 K/ps", "note": "r²SCAN's standard error over 8 cells is 0.06.", "r²SCAN": 4.27}, {"member": "In:Sn:Zn = 1:1:1, in cells of 150 atoms, cooled at 30 K/ps", "note": "r²SCAN's standard error over 6 cells is 0.03.", "r²SCAN": 4.35}]}, {"quantity": "mean number of bonds of O", "methods_and_checks": [{"for": ["In:Al:Zn = 1:1:1, in cells of 154 atoms, cooled at 30 K/ps", "In:Sn:Zn = 1:1:1, in cells of 150 atoms, cooled at 30 K/ps"], "about": "Plane-wave PAW calculations in the DFT code, on periodic amorphous cells of 52 to 72 metal atoms, which a learned potential quenched and r²SCAN relaxed. The other methods are single points there, and the nuclei are at rest. Each value is from six cells, which the methods share, so they can agree on a difference that is only the cells' scatter. Cells that began to crystallise, or that formed an O–O or metal–metal bond, were dropped, and r²SCAN aged the rest by keeping the lower forms that passing defects set off. Real films are sputtered or grown, and not quenched. A metal atom is bonded to each O within 2.65 Å for In, 2.4 Å for Ga, 2.35 Å for Al, 2.7 Å for Sc, 2.95 Å for Y, 3.2 Å for La, 2.15 Å for Si, 2.35 Å for Ge, 2.6 Å for Sn, 2.55 Å for Ti, 2.8 Å for Zr, 2.75 Å for Hf, 2.55 Å for Sb, 2.65 Å for Nb, 2.6 Å for Ta, 2.55 Å for W, 2.65 Å for Mg and 2.5 Å for Zn."}, {"for": ["In:Ga:Zn = 1:1:1, in cells of 168 atoms, cooled at 10 K/ps"], "about": "Plane-wave PAW calculations in the DFT code, on periodic amorphous cells of about 72 metal atoms, which a learned potential quenched and r²SCAN relaxed. The other methods are single points there, and the nuclei are at rest. Each value is from six to eight cells, which the methods share, so they can agree on a difference that is only the cells' scatter. Cells that began to crystallise were dropped, and r²SCAN aged the rest by keeping the lower forms that passing defects set off. Real films are sputtered or grown, and not quenched. A metal atom is bonded to each O within 2.65 Å for In, 2.4 for Ga and 2.5 for Zn."}], "members": [{"member": "In:Al:Zn = 1:1:1, in cells of 154 atoms, cooled at 30 K/ps", "note": "r²SCAN's standard error over 6 cells is 0.02.", "r²SCAN": 3.42}, {"member": "In:Ga:Zn = 1:1:1, in cells of 168 atoms, cooled at 10 K/ps", "note": "r²SCAN's standard error over 8 cells is 0.03.", "r²SCAN": 3.52}, {"member": "In:Sn:Zn = 1:1:1, in cells of 150 atoms, cooled at 30 K/ps", "note": "r²SCAN's standard error over 6 cells is 0.02.", "r²SCAN": 3.51}]}]}